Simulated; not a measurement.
{"formula": "ZnNiF4", "space_group": "Cmmm", "property": "quasiparticle band gap", "method": {"name": "G₀W₀ from r²SCAN, without phonons or spin–orbit coupling, but for the values that name the coupling", "program": "VASP 6.6.1", "known_error": "In our tests on 16 magnetic insulators of 3d metals, G₀W₀ from r²SCAN missed the measured gap, mostly an optical one, by 0.35 eV on average and by 1.1 at worst, and was usually too narrow."}, "notes": ["The d orbitals of Ni are filled as in the ground state, but neither r²SCAN nor G₀W₀ has a U.", "Whether the gap is direct is judged in the zone of the magnetic cell, which is twice as large as the crystal's primitive cell and folds its bands.", "Excitations within a partly filled d shell can absorb light far below this gap.", "VASP gives the quasiparticle levels, in the ground state's magnetic order, and our own scripts extrapolate them in k-points and basis and interpolate them between k-points.", "The remaining notes are on the crystal's structure and ground state.", "r²SCAN+U can choose the wrong magnetic order, or give one to a crystal that really has none."], "caution": "Some of these results are doubtful; see the notes after them.", "structure": {"cell": {"a": 6.63, "b": 6.62, "c": 3.101}, "sites": [["Zn", "2a", 0, 0, 0], ["Ni", "2c", 0.5, 0, 0.5], ["F", "4g", 0.3048, 0, 0], ["F", "4j", 0, 0.1981, 0.5]], "relaxed_in": "r²SCAN+U (U = 2.4 eV on Ni)", "starting_structure": "a calculated one from the Open Quantum Materials Database"}, "values": {"band_gap_eV": 6.91, "gap_type": "indirect, but nearly direct", "least_direct_gap_eV": 6.97, "numerical_error_eV": 0.15, "band_gap_with_spin_orbit_eV": 6.91, "band_gap_in_r²SCAN_eV": 3.41, "quasiparticle_weight_at_valence_top": 0.73, "quasiparticle_weight_at_conduction_bottom": 0.82}, "ground_state": {"method": "r²SCAN+U", "program": "our DFT code", "energy_above_hull_meV_per_atom": 2, "band_gap_eV": 4.46, "magnetic_order": "antiferromagnetic"}, "notes_on_the_results": {"notes": ["Other k-points, in another valley or along a flat band, lie so near an edge in energy that whether the gap is direct is too close to tell.", "By their charge within the atoms' spheres, at the nearest k-points that were calculated, the states at the top are 83% Ni d, and those at the bottom 22% Ni d, 12% Zn s and 12% F s. At the k-points that were calculated, the lowest empty level with 35% or more of its charge in d orbitals lies 0.73 eV above the bottom. It has 64% in them, with most on Ni. In r²SCAN a d level is the lowest. In these runs r²SCAN's own gap is 3.41 eV, and these two states lie 3.71 eV apart in it. The electrons' permittivity ε∞, in the RPA on r²SCAN's orbitals, is 2.4 on the finest mesh. The quasiparticles' weights Z are 0.73 at the top and 0.82 at the bottom.", "Convergence: meshes of 8 and 12 k-points, with the screening and the empty bands cut off at 100 eV, put the two edge states 6.77 eV apart. Extrapolating the mesh changes that by 0.00 eV, and extrapolating the basis by +0.14 eV. These steps are numerical, and only their sum is G₀W₀'s gap. The basis's effect was found on a coarse mesh, with cutoffs of up to 390 eV, and carried to these states by a fit on their orbitals. The gap's numerical error is about ±0.15 eV, mostly from the basis.", "With spin–orbit coupling and the spins along c, the gap is 6.91 eV and the lowest empty d level lies 0.72 eV above the bottom. The shifts are those of like states in self-consistent r²SCAN+U, at the edges' k-points and others near them in energy. That run has a U of 4 eV, starts from the collinear filling of the d orbitals, and tries no other."]}, "run_times": {"this_property": ["Our DFT code, r²SCAN+U single point with band energies (12 atoms, 256 k-points, bands at 3 k-points, spin-polarised): 13 s on 16 vCPUs (Intel Xeon)."]}}